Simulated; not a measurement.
{"formula": "CaAgZn2F8", "space_group": "I-4m2", "property": "effective masses", "method": {"name": "r²SCAN without spin–orbit coupling or phonons, as the bare bands' conductivity masses, averaged over each edge's carriers at 300 K", "program": "The DFT code and BoltzTraP2 26.3.1"}, "notes": ["A carrier's mass is the harmonic mean over directions.", "The distance to the next band is the least at one k-point, among the states within 0.1 eV of the edge.", "The masses are averaged over magnetic domains.", "The moments are held in their order, which a real crystal may have lost at 300 K. Another order, even of nearly the same energy, can halve or double a heavy mass.", "Values are capped at 50 mₑ. A heavier mass is only rough, and the interpolation's noise can make it far too light.", "The remaining notes are on the crystal's structure and ground state.", "r²SCAN can choose the wrong magnetic order, or give one to a crystal that really has none."], "caution": "Some of these results are doubtful; see the notes after them.", "values": {"electron_mass_mₑ": 11, "electron_masses_by_direction_mₑ": {"in the ab plane": 8.2, "along c": 25}, "electron_density_of_states_mass_mₑ": 7.3, "effective_density_of_conduction_states_at_300_K_per_cm3": 5e+20, "distance_to_the_next_conduction_band_of_its_spin_eV": 3.82, "hole_mass_mₑ": 11, "hole_masses_by_direction_mₑ": {"in the ab plane": 7.7, "along c": "over 50"}, "hole_density_of_states_mass_mₑ": 11, "effective_density_of_valence_states_at_300_K_per_cm3": 9.1e+20, "distance_to_the_next_valence_band_of_its_spin_eV": 0.23}, "structure": {"cell": {"a": 7.02, "c": 6.968}, "sites": [["Ag", "2a", 0, 0, 0], ["Ca", "2c", 0, 0.5, 0.25], ["Zn", "2b", 0, 0, 0.5], ["Zn", "2d", 0, 0.5, 0.75], ["F", "8i", 0.1926, 0, 0.687], ["F", "8i", 0.3085, 0, 0.0552]], "relaxed_in": "r²SCAN", "starting_structure": "a calculated one from the Alexandria database"}, "ground_state": {"method": "r²SCAN", "program": "dft", "energy_above_hull_meV_per_atom": 127, "magnetic_order": "antiferromagnetic"}, "notes_on_the_results": {"notes": ["Holes: 7.73 mₑ in the ab plane and 57 along c, with a harmonic mean of 10.9. Their density-of-states mass, with all bands and valleys, is 11.0 mₑ. At the edge's own wavevector, the next band of its spin lies 0.36 eV lower. Among the states within 0.1 eV of the edge, that vertical distance falls to about 0.23 eV.", "The gap of these bands, 0.77 eV, is well under HSE06's, 2.57, so their edges may be other states than the real ones, or have other shapes.", "The magnetic cell is twice as large as the crystal's primitive cell. That folds the bands, so the next band can be the same one, brought from another wavevector.", "The remaining notes are on the crystal's structure and ground state.", "Without a U, the gap in r²SCAN of a compound with moments on an open d shell can be several times too narrow."], "on_the_method": {"known_error": "We have no test on magnets or on bands as narrow as its electrons' and holes', whose masses depend strongly on the functional, and whose real carriers often hop as small polarons."}}, "run_times": {"this_property": ["r²SCAN single point with band energies, 7 runs (24 atoms, 128 k-points, spin-polarised): from 25 s (bands at 9 k-points) to 1.9 min (bands at 199 k-points) on 16 vCPUs (AMD EPYC), summing to 9.2 min.", "BoltzTraP2, band interpolation and Boltzmann transport (24 atoms, 14 bands, 200 irreducible k-points): 5 s on 4 vCPUs (AMD EPYC).", "Together these used 2.5 vCPU-hours."]}}